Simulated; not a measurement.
{"formula": "Ca2GeO4", "space_group": "I4/mmm", "property": "point defect", "of": {"defect": "Ge vacancy"}, "method": {"name": "HSE06 supercell at one k-point, with the atoms held where r²SCAN left them after a search in PBEsol, and corrected for its size", "program": "VASP 6.6.1, with our DFT code for the band gap and the permittivities, and pydefect 0.10.1 for the correction", "known_error": "This sort of defect wasn't checked systematically, but donors' levels deeper than 0.1 eV were 0.3 eV from measured ones on average, and anion vacancies' 0.5 eV; it binds localised holes less deeply than our study in r²SCAN, by up to 2 eV in the widest gaps."}, "notes": ["Charges from +2 to −4 were calculated, in a supercell of 63 atoms whose images lie 9.8 Å apart. There, at one mean-value k-point, away from Γ, VASP relaxed 49 defect structures with PBEsol, and then, with r²SCAN, the best at each charge that the defect held. A relaxation stops, often at its first step in the second functional, once it is predicted to gain under 4 meV more in the first or 8 meV in the second, and that gain is counted. One that runs out of steps may have up to 50 meV left. The size correction (after Kumagai and Oba) uses a static permittivity of 12 to 25 by axis.", "Only the nearest neighbours are listed, so longer bonds may be left out.", "The remaining notes are on the crystal's structure and ground state.", "A real form can lie above another if it is made at high pressure or temperature. DFT can also misrank two forms, as r²SCAN puts rutile above anatase, and hcp Co above bcc.", "The gap in r²SCAN is typically 20 to 30% too narrow, by our tests."], "caution": "Some of these results are doubtful; see the notes after them.", "structure": {"cell": {"a": 3.73, "c": 11.706}, "sites": [["Ca", "4e", 0, 0, 0.3543], ["Ge", "2a", 0, 0, 0], ["O", "4c", 0, 0.5, 0], ["O", "4e", 0, 0, 0.1614]], "relaxed_in": "r²SCAN", "starting_structure": "a calculated one from the Materials Project"}, "values": {"host_band_gap_eV": 5.08, "stable_charges": null, "transition_levels": [{"charges": "+2/+1", "above_valence_band_eV": 0.83, "below_conduction_band_eV": 4.26}, {"charges": "+1/-1", "above_valence_band_eV": null, "below_conduction_band_eV": null}, {"charges": "-1/-2", "above_valence_band_eV": null, "below_conduction_band_eV": null}, {"charges": "-2/-4", "above_valence_band_eV": null, "below_conduction_band_eV": null}]}, "ground_state": {"method": "r²SCAN", "program": "our DFT code", "energy_above_hull_meV_per_atom": 99, "magnetic_order": "none"}, "notes_on_the_results": {"notes": ["VASP then ran HSE06 on seven of the defect's structures and on the perfect cell, with the atoms held. Those are the states that were stable in r²SCAN or might become so, and the hybrid hasn't tested any other charge. The valence-band top is the perfect cell's highest level, moved by r²SCAN's step from its k-point to the true top, and the gap of 5.1 eV is HSE06's by our DFT code.", "The study in r²SCAN has these doubts. The closed shell at a charge of 0 came out unstable beside a stable open one, from whose structure it wasn't started. So a lower form or spin of it may have been missed, and its energy and levels aren't settled. The closed shell at a charge of −2 came out unstable beside a stable open one, from whose structure it wasn't started. So a lower form or spin of it may have been missed, and its energy and levels aren't settled. By this method a hole also traps itself in the perfect crystal, by 0.52 eV, so no more than the rest of its depth binds it to the defect. The hybrid ran only on its structures, so a level beside a charge of 0 and −2 isn't settled here either.", "As the Fermi level rises through the gap, the defect's charge seems to go from +2 to +1, then −1, then −2, then −4. (+2/+1) lies 0.83 eV above the valence-band top and 4.26 eV below the conduction-band bottom. (+1/−1) isn't settled, and came out 1.21 eV above the valence-band top and 3.87 eV below the conduction-band bottom. It takes more than one electron at once, but there the charge 0 lies 0.08 eV higher, so near that a negative U isn't shown. (−1/−2) isn't settled, and came out 1.81 eV above the valence-band top and 3.28 eV below the conduction-band bottom. (−2/−4) isn't settled, and came out 2.08 eV above the valence-band top and 3.01 eV below the conduction-band bottom. It takes more than one electron at once, but there the charge −3 lies 0.08 eV higher, so near that a negative U isn't shown.", "Counting from the valence-band top, the study from r²SCAN's energies, in the same gap, has (+2/+1) at 1.04 eV; (+1/−1) at 1.17 eV; (−1/−3) unsettled at 1.59 eV; (−3/−4) at 2.46 eV. That study's energy at a charge of −3 isn't plain r²SCAN's, whose self-interaction tends to spread a carrier. The trapped hole's energy is taken from its orbital, as calculated in the same structure without that carrier. Not all of that study's levels are settled.", "At a charge of −4, its 6 nearest O (at first 1.87 Å away) move about 0.15 Å outwards. At a charge of −2, one O atom nearby moves 1.2 Å, and then has 1 O at 1.49 Å. At a charge of −1, with one unpaired electron and 88% of the atoms' spin on two O, one O atom nearby moves 2.0 Å, and then has 1 O at 1.34 Å. At a charge of +1, with one unpaired electron and 73% of the atoms' spin on two O, one O atom nearby moves 1.5 Å, and then has 1 O at 1.41 Å, while one other O atom moves 1.4 Å, and 4 atoms have between them formed 2 O–O bonds of 1.41 Å. At a charge of +2, one O atom nearby moves 1.3 Å, and then has 1 O at 1.36 Å, while one other O atom moves 1.3 Å, and 4 atoms have between them formed 2 O–O bonds of 1.36 Å.", "At a charge of −1, HSE06 leaves a force of 1.2 eV/Å, net of any in the perfect cell, on an atom, so that state might gain up to some tenths of an eV by relaxing. With self-interaction taken out, the study in r²SCAN traps a hole 2.46 eV from the valence-band top, at a charge of −3. Methods can differ by half an eV or more on such a carrier, even on one structure.", "At a charge of 0 at least one starting structure didn't settle, or rearranged the whole cell, and is left out. At a charge of −2 or above, the vacancy's holes can bond the anions around it in many ways. So further starting structures brought those anions together, or moved one towards the empty site. The most promising new structures, if any, were also relaxed in r²SCAN, and count where it finds them clearly lower. A still lower one isn't ruled out.", "HSE06 often makes so wide a gap too narrow, by a few tenths of an eV or, in the widest, by over 2 eV, so levels may lie further from one edge or both than is given, and one just inside the true gap may be missed.", "The remaining notes are on the crystal's structure and ground state.", "The crystal lies 99 meV per atom above another structure of this formula, a measured one (COD 2104154) in space group Pnma."]}, "run_times": {"this_property": ["Our DFT code, r²SCAN single point (7 atoms, 100 k-points): 5 s on 4 vCPUs (AMD EPYC).", "Our DFT code, HSE06 single point with band energies (7 atoms, 75 k-points, bands at 3 k-points): 16 s on 16 vCPUs (AMD EPYC).", "Our DFT code, r²SCAN single point with band energies (7 atoms, 243 k-points, bands at 4 k-points): 4 s on 4 vCPUs (AMD EPYC).", "Our DFT code, r²SCAN DFPT Γ-point phonons, permittivity and Born charges with their ground state (7 atoms, 100 k-points, further k-points of its own for the field's response): 20 s on 4 vCPUs (AMD EPYC).", "pydefect, finite-size charge corrections, 54 runs: 2 to 3 s each on 4 vCPUs (AMD EPYC), summing to 2.1 min.", "Its runs, timed or not, include those on the perfect crystal, and the semilocal search for the defect's structures."]}}